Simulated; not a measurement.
{"series": "XPS shifts: split H₂ molecules in amorphous InGaZnO₄ of low density (4.75 g/cm³)", "what_changes": "the site", "about": "These values are gathered from the members' own records, and the series may have further members that aren't given here. A pair of members is compared in the methods that have both. The methods disagree on it if two put it in opposite orders, each by more than any stated margin, and it's otherwise too close to tell if one is within that margin. Signs are counted likewise. A percentage is null where the mean size is within the margin. Agreement between methods doesn't show that they're right.", "quantities": [{"quantity": "the change from the perfect film in the mean initial-state shift of the O other than a hydroxyl's within 4 Å of the defect at charge 0, in eV", "methods_and_checks": ["Plane-wave PAW DFT in VASP 6.6.1, with the potentials In_d, Ga_d_GW, Zn, O and H, at 450 eV, in a periodic amorphous cell of about 72 metal atoms, made self-consistent at the one k-point (¼, ¼, ¼). Each run begins with a rough one in PBEsol, which in a charged cell gives a BRMIX warning, as it starts from neutral atoms. Every run is a single point at a structure that r²SCAN relaxed in our DFT code, in a cell that a learned potential had quenched. A defect's structure is a minimum from a search about one site. It needn't be the lowest there, nor its charge the stable one. The cell has one defect for about 100 O, and a uniform background cancels any charge. Its O are matched to the perfect film's by the least movement, which also names any vacant site, and a distance from the defect is from the nearest of that site and its H. r²SCAN and LAK are meta-GGAs, and HSE06 is a screened hybrid. A shift is a core electron's binding energy, as XPS sees it, less its element's mean in the perfect cell. An initial-state shift has no hole, and is that of the depth of r²SCAN's 1s level, for the metals too. A shift with the hole comes from the cost in total energy of taking an electron from one atom's O 1s, In 3d, Ga 2p or Zn 2p shell and out of the cell, while the valence electrons relax, without spin, and the atoms and the other core electrons are held. That cost less the 1s level's depth is set against its mean over eight O, or two atoms of that metal, drawn at random from the perfect cell, and the difference is added to the initial-state shift. A defect's cell is aligned with the perfect one on the levels of the half of the atoms that lie furthest from the defect. The atoms described are any hydroxyl's O, the nearest metal to any H on metal and, where electrons are trapped, the nearby metal or pair of metals whose spheres gain most s electrons in r²SCAN. Beside an H, those must also match the metals that hold the electrons in our DFT code. If that leaves no O or no metal, the most changed one is added, which is that within 4 Å whose 1s level the defect moves most, up or down. In, Ga and Zn count as bonded to O within 2.65, 2.35 and 2.5 Å, and to H within 2.45, 2.2 and 2.25, and H to O within 1.3. An initial-state shift can have the wrong sign beside a defect: in our first 450 or so defects, r²SCAN's hole added 0.4 to 1.0 eV at a hydroxyl, and took 0.3 to 1.0 eV from a metal with trapped electrons, 0.2 ± 0.1 from a hydride's metal and 0.1 ± 0.2 from an O beside a vacancy. Beside a charged defect that was alone, with no free carriers, the shifts would be roughly 0.2 eV higher for each positive charge and lower for each negative one, which can be 100% of them, and that isn't added. The few drawn atoms leave the zero of the shifts with a hole unsure by about 0.04 eV, or 8% of a shift of 0.5 eV. In five defects' cells, a cutoff of 600 eV or four k-points moved r²SCAN's shifts by at most 0.01 eV, or 2% of their mean size. Between gases, such shifts were within about 5% of those of PySCF with all electrons, though each metal had only two or three gases. No larger cell was tried, and no second code has repeated a film. Against hydroxyls' measured O 1s shifts in eight crystalline hydroxides and oxyhydroxides, r²SCAN's were 14% (0.16 eV) off on average, mostly too small, which passes our bar of 25%. LAK's and HSE06's were 12% off. In amorphous InGaZnO₄, ZnGa₂O₄ and ZnAl₂O₄, seven separations of O 1s from a metal's line, less the same in that metal's own oxide, were 92% (0.23 eV) off in r²SCAN, which misses that bar, though the sources themselves scatter by 0.1 to 0.3 eV. The shifts of metal–metal bonds in GaSe and InSe had the right sign and were 33% too small, but are too few for a test. No shift at a vacancy or a hydride was checked."], "members": [{"member": "cell 1, site 89", "note": "Its form relaxes to another structure in HSE06.", "r²SCAN": 0.12}, {"member": "cell 4, site 77", "r²SCAN": 0.13}, {"member": "cell 8, site 75", "r²SCAN": -0.05}]}, {"quantity": "the change from the perfect film in the number of the cell's O other than a hydroxyl's with an initial-state shift of over +0.8 eV at charge 0", "methods_and_checks": ["Plane-wave PAW DFT in VASP 6.6.1, with the potentials In_d, Ga_d_GW, Zn, O and H, at 450 eV, in a periodic amorphous cell of about 72 metal atoms, made self-consistent at the one k-point (¼, ¼, ¼). Each run begins with a rough one in PBEsol, which in a charged cell gives a BRMIX warning, as it starts from neutral atoms. Every run is a single point at a structure that r²SCAN relaxed in our DFT code, in a cell that a learned potential had quenched. A defect's structure is a minimum from a search about one site. It needn't be the lowest there, nor its charge the stable one. The cell has one defect for about 100 O, and a uniform background cancels any charge. Its O are matched to the perfect film's by the least movement, which also names any vacant site, and a distance from the defect is from the nearest of that site and its H. r²SCAN and LAK are meta-GGAs, and HSE06 is a screened hybrid. A shift is a core electron's binding energy, as XPS sees it, less its element's mean in the perfect cell. An initial-state shift has no hole, and is that of the depth of r²SCAN's 1s level, for the metals too. A shift with the hole comes from the cost in total energy of taking an electron from one atom's O 1s, In 3d, Ga 2p or Zn 2p shell and out of the cell, while the valence electrons relax, without spin, and the atoms and the other core electrons are held. That cost less the 1s level's depth is set against its mean over eight O, or two atoms of that metal, drawn at random from the perfect cell, and the difference is added to the initial-state shift. A defect's cell is aligned with the perfect one on the levels of the half of the atoms that lie furthest from the defect. The atoms described are any hydroxyl's O, the nearest metal to any H on metal and, where electrons are trapped, the nearby metal or pair of metals whose spheres gain most s electrons in r²SCAN. Beside an H, those must also match the metals that hold the electrons in our DFT code. If that leaves no O or no metal, the most changed one is added, which is that within 4 Å whose 1s level the defect moves most, up or down. In, Ga and Zn count as bonded to O within 2.65, 2.35 and 2.5 Å, and to H within 2.45, 2.2 and 2.25, and H to O within 1.3. An initial-state shift can have the wrong sign beside a defect: in our first 450 or so defects, r²SCAN's hole added 0.4 to 1.0 eV at a hydroxyl, and took 0.3 to 1.0 eV from a metal with trapped electrons, 0.2 ± 0.1 from a hydride's metal and 0.1 ± 0.2 from an O beside a vacancy. Beside a charged defect that was alone, with no free carriers, the shifts would be roughly 0.2 eV higher for each positive charge and lower for each negative one, which can be 100% of them, and that isn't added. The few drawn atoms leave the zero of the shifts with a hole unsure by about 0.04 eV, or 8% of a shift of 0.5 eV. In five defects' cells, a cutoff of 600 eV or four k-points moved r²SCAN's shifts by at most 0.01 eV, or 2% of their mean size. Between gases, such shifts were within about 5% of those of PySCF with all electrons, though each metal had only two or three gases. No larger cell was tried, and no second code has repeated a film. Against hydroxyls' measured O 1s shifts in eight crystalline hydroxides and oxyhydroxides, r²SCAN's were 14% (0.16 eV) off on average, mostly too small, which passes our bar of 25%. LAK's and HSE06's were 12% off. In amorphous InGaZnO₄, ZnGa₂O₄ and ZnAl₂O₄, seven separations of O 1s from a metal's line, less the same in that metal's own oxide, were 92% (0.23 eV) off in r²SCAN, which misses that bar, though the sources themselves scatter by 0.1 to 0.3 eV. The shifts of metal–metal bonds in GaSe and InSe had the right sign and were 33% too small, but are too few for a test. No shift at a vacancy or a hydride was checked."], "members": [{"member": "cell 1, site 89", "note": "Its form relaxes to another structure in HSE06.", "r²SCAN": 2.0}, {"member": "cell 4, site 77", "r²SCAN": 0.0}, {"member": "cell 8, site 75", "r²SCAN": 0.0}]}, {"quantity": "the O 1s shift of a hydroxyl's O at charge 0, with the hole, in eV", "methods_and_checks": ["Plane-wave PAW DFT in VASP 6.6.1, with the potentials In_d, Ga_d_GW, Zn, O and H, at 450 eV, in a periodic amorphous cell of about 72 metal atoms, made self-consistent at the one k-point (¼, ¼, ¼). Each run begins with a rough one in PBEsol, which in a charged cell gives a BRMIX warning, as it starts from neutral atoms. Every run is a single point at a structure that r²SCAN relaxed in our DFT code, in a cell that a learned potential had quenched. A defect's structure is a minimum from a search about one site. It needn't be the lowest there, nor its charge the stable one. The cell has one defect for about 100 O, and a uniform background cancels any charge. Its O are matched to the perfect film's by the least movement, which also names any vacant site, and a distance from the defect is from the nearest of that site and its H. r²SCAN and LAK are meta-GGAs, and HSE06 is a screened hybrid. A shift is a core electron's binding energy, as XPS sees it, less its element's mean in the perfect cell. An initial-state shift has no hole, and is that of the depth of r²SCAN's 1s level, for the metals too. A shift with the hole comes from the cost in total energy of taking an electron from one atom's O 1s, In 3d, Ga 2p or Zn 2p shell and out of the cell, while the valence electrons relax, without spin, and the atoms and the other core electrons are held. That cost less the 1s level's depth is set against its mean over eight O, or two atoms of that metal, drawn at random from the perfect cell, and the difference is added to the initial-state shift. A defect's cell is aligned with the perfect one on the levels of the half of the atoms that lie furthest from the defect. The atoms described are any hydroxyl's O, the nearest metal to any H on metal and, where electrons are trapped, the nearby metal or pair of metals whose spheres gain most s electrons in r²SCAN. Beside an H, those must also match the metals that hold the electrons in our DFT code. If that leaves no O or no metal, the most changed one is added, which is that within 4 Å whose 1s level the defect moves most, up or down. In, Ga and Zn count as bonded to O within 2.65, 2.35 and 2.5 Å, and to H within 2.45, 2.2 and 2.25, and H to O within 1.3. An initial-state shift can have the wrong sign beside a defect: in our first 450 or so defects, r²SCAN's hole added 0.4 to 1.0 eV at a hydroxyl, and took 0.3 to 1.0 eV from a metal with trapped electrons, 0.2 ± 0.1 from a hydride's metal and 0.1 ± 0.2 from an O beside a vacancy. Beside a charged defect that was alone, with no free carriers, the shifts would be roughly 0.2 eV higher for each positive charge and lower for each negative one, which can be 100% of them, and that isn't added. The few drawn atoms leave the zero of the shifts with a hole unsure by about 0.04 eV, or 8% of a shift of 0.5 eV. In five defects' cells, a cutoff of 600 eV or four k-points moved r²SCAN's shifts by at most 0.01 eV, or 2% of their mean size. Between gases, such shifts were within about 5% of those of PySCF with all electrons, though each metal had only two or three gases. No larger cell was tried, and no second code has repeated a film. Against hydroxyls' measured O 1s shifts in eight crystalline hydroxides and oxyhydroxides, r²SCAN's were 14% (0.16 eV) off on average, mostly too small, which passes our bar of 25%. LAK's and HSE06's were 12% off. In amorphous InGaZnO₄, ZnGa₂O₄ and ZnAl₂O₄, seven separations of O 1s from a metal's line, less the same in that metal's own oxide, were 92% (0.23 eV) off in r²SCAN, which misses that bar, though the sources themselves scatter by 0.1 to 0.3 eV. The shifts of metal–metal bonds in GaSe and InSe had the right sign and were 33% too small, but are too few for a test. No shift at a vacancy or a hydride was checked."], "members": [{"member": "cell 1, site 89, O 105 (InZn2)", "note": "Its form relaxes to another structure in HSE06.", "r²SCAN": 1.75, "LAK": 1.84, "HSE06": 1.76}, {"member": "cell 4, site 77, O 134 (InGa)", "r²SCAN": 2.79, "LAK": 2.9, "HSE06": 2.87}, {"member": "cell 8, site 75, O 136 (GaZn)", "r²SCAN": 1.81, "LAK": 1.89, "HSE06": 1.86}], "agreement": {"margin": 0.05, "all methods": {"on_each_member's_sign": {"agree": 3, "disagree": 0}, "on_each_pair's_order": {"agree": 2, "disagree": 0, "too_close_to_tell": 1}}, "LAK against r²SCAN": {"on_each_member's_sign": {"agree": 3, "disagree": 0}, "on_each_pair's_order": {"agree": 2, "disagree": 0, "too_close_to_tell": 1}, "mean_difference": 0.0933, "mean_absolute_difference_as_percent_of_the_mean_size": 4.4, "mean_absolute_difference_in_changes_between_members_as_percent_of_their_mean_size": 2.9}, "HSE06 against r²SCAN": {"on_each_member's_sign": {"agree": 3, "disagree": 0}, "on_each_pair's_order": {"agree": 3, "disagree": 0}, "mean_difference": 0.0467, "mean_absolute_difference_as_percent_of_the_mean_size": 2.2, "mean_absolute_difference_in_changes_between_members_as_percent_of_their_mean_size": 6.7}}}, {"quantity": "the Zn 2p shift of the nearest metal to an H on metal at charge 0, with the hole, in eV", "methods_and_checks": ["Plane-wave PAW DFT in VASP 6.6.1, with the potentials In_d, Ga_d_GW, Zn, O and H, at 450 eV, in a periodic amorphous cell of about 72 metal atoms, made self-consistent at the one k-point (¼, ¼, ¼). Each run begins with a rough one in PBEsol, which in a charged cell gives a BRMIX warning, as it starts from neutral atoms. Every run is a single point at a structure that r²SCAN relaxed in our DFT code, in a cell that a learned potential had quenched. A defect's structure is a minimum from a search about one site. It needn't be the lowest there, nor its charge the stable one. The cell has one defect for about 100 O, and a uniform background cancels any charge. Its O are matched to the perfect film's by the least movement, which also names any vacant site, and a distance from the defect is from the nearest of that site and its H. r²SCAN and LAK are meta-GGAs, and HSE06 is a screened hybrid. A shift is a core electron's binding energy, as XPS sees it, less its element's mean in the perfect cell. An initial-state shift has no hole, and is that of the depth of r²SCAN's 1s level, for the metals too. A shift with the hole comes from the cost in total energy of taking an electron from one atom's O 1s, In 3d, Ga 2p or Zn 2p shell and out of the cell, while the valence electrons relax, without spin, and the atoms and the other core electrons are held. That cost less the 1s level's depth is set against its mean over eight O, or two atoms of that metal, drawn at random from the perfect cell, and the difference is added to the initial-state shift. A defect's cell is aligned with the perfect one on the levels of the half of the atoms that lie furthest from the defect. The atoms described are any hydroxyl's O, the nearest metal to any H on metal and, where electrons are trapped, the nearby metal or pair of metals whose spheres gain most s electrons in r²SCAN. Beside an H, those must also match the metals that hold the electrons in our DFT code. If that leaves no O or no metal, the most changed one is added, which is that within 4 Å whose 1s level the defect moves most, up or down. In, Ga and Zn count as bonded to O within 2.65, 2.35 and 2.5 Å, and to H within 2.45, 2.2 and 2.25, and H to O within 1.3. An initial-state shift can have the wrong sign beside a defect: in our first 450 or so defects, r²SCAN's hole added 0.4 to 1.0 eV at a hydroxyl, and took 0.3 to 1.0 eV from a metal with trapped electrons, 0.2 ± 0.1 from a hydride's metal and 0.1 ± 0.2 from an O beside a vacancy. Beside a charged defect that was alone, with no free carriers, the shifts would be roughly 0.2 eV higher for each positive charge and lower for each negative one, which can be 100% of them, and that isn't added. The few drawn atoms leave the zero of the shifts with a hole unsure by about 0.04 eV, or 8% of a shift of 0.5 eV. In five defects' cells, a cutoff of 600 eV or four k-points moved r²SCAN's shifts by at most 0.01 eV, or 2% of their mean size. Between gases, such shifts were within about 5% of those of PySCF with all electrons, though each metal had only two or three gases. No larger cell was tried, and no second code has repeated a film. Against hydroxyls' measured O 1s shifts in eight crystalline hydroxides and oxyhydroxides, r²SCAN's were 14% (0.16 eV) off on average, mostly too small, which passes our bar of 25%. LAK's and HSE06's were 12% off. In amorphous InGaZnO₄, ZnGa₂O₄ and ZnAl₂O₄, seven separations of O 1s from a metal's line, less the same in that metal's own oxide, were 92% (0.23 eV) off in r²SCAN, which misses that bar, though the sources themselves scatter by 0.1 to 0.3 eV. The shifts of metal–metal bonds in GaSe and InSe had the right sign and were 33% too small, but are too few for a test. No shift at a vacancy or a hydride was checked."], "members": [{"member": "cell 4, site 77, Zn 48 (4 O and 1 H)", "r²SCAN": 0.5, "LAK": 0.55, "HSE06": 0.53}, {"member": "cell 8, site 75, Zn 60 (3 O and 1 H)", "r²SCAN": -0.45, "LAK": -0.49, "HSE06": -0.54}], "agreement": {"margin": 0.05, "all methods": {"on_each_member's_sign": {"agree": 2, "disagree": 0}, "on_each_pair's_order": {"agree": 1, "disagree": 0}}, "LAK against r²SCAN": {"on_each_member's_sign": {"agree": 2, "disagree": 0}, "on_each_pair's_order": {"agree": 1, "disagree": 0}, "mean_difference": 0.005, "mean_absolute_difference_as_percent_of_the_mean_size": 9.5, "mean_absolute_difference_in_changes_between_members_as_percent_of_their_mean_size": 9.5}, "HSE06 against r²SCAN": {"on_each_member's_sign": {"agree": 2, "disagree": 0}, "on_each_pair's_order": {"agree": 1, "disagree": 0}, "mean_difference": -0.03, "mean_absolute_difference_as_percent_of_the_mean_size": 12.6, "mean_absolute_difference_in_changes_between_members_as_percent_of_their_mean_size": 12.6}}}]}